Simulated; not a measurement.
{"formula": "Mg14ZnVO16", "space_group": "Pmmm", "property": "infrared spectrum", "method": {"name": "r²SCAN+U (U = 1 eV on V), from the harmonic vibrations at Γ and the Born charges, with those charges from Berry phases, and with the electronic permittivity in HSE06", "program": "dft", "known_error": "In our tests of r²SCAN on 200 measured infrared and Raman lines of 41 crystals, half of the frequencies were within 1.6% and nine in ten within 7%, soft ones worst, but no intensity was compared with a measurement; none of those tests was on a magnet."}, "notes": ["In our tests HSE06's electronic permittivity was 5% below the measured one in MnO, and 7 to 25% below PBEsol+U's in four oxides.", "By symmetry, the optical modes are 12Ag + 6B1g + 6B2g + 12B3g, seen in Raman spectra alone; 19B1u + 19B2u + 17B3u, seen in infrared spectra alone; and 2Au, seen in neither.", "Only a few kinds of bond are examined in naming a mode's motion, so it may also stretch others.", "The lines are at their harmonic, transverse frequencies. Stability away from Γ wasn't calculated. Intensities are areas, averaged over directions and for a mole of the formula as it's written. A relative one has the largest as 100, and is null where symmetry forbids the line. Brackets give the direction of the field that is absorbed. Only the main shares of the kinetic energy are given.", "The remaining notes are on the crystal's structure and ground state.", "In our tests on oxides, the gap in r²SCAN with a U missed measured ones by 0.5 eV on average, and was about as often too wide as too narrow.", "r²SCAN+U can choose the wrong magnetic order, or give one to a crystal that really has none."], "caution": "Some of these results are doubtful; see the notes after them.", "structure": {"cell": {"a": 4.219, "b": 8.438, "c": 8.438}, "sites": [["Mg", "1a", 0, 0, 0], ["Mg", "1c", 0, 0, 0.5], ["Mg", "2o", 0.5, 0.25, 0], ["Mg", "2p", 0.5, 0.2492, 0.5], ["Mg", "2s", 0.5, 0, 0.2499], ["Mg", "2t", 0.5, 0.5, 0.2489], ["Mg", "4u", 0, 0.2496, 0.2494], ["Zn", "1e", 0, 0.5, 0], ["V", "1g", 0, 0.5, 0.5], ["O", "1b", 0.5, 0, 0], ["O", "1d", 0.5, 0, 0.5], ["O", "1f", 0.5, 0.5, 0], ["O", "1h", 0.5, 0.5, 0.5], ["O", "2m", 0, 0.2461, 0], ["O", "2n", 0, 0.2451, 0.5], ["O", "2q", 0, 0, 0.2498], ["O", "2r", 0, 0.5, 0.2473], ["O", "4v", 0.5, 0.2507, 0.25]], "relaxed_in": "r²SCAN+U (U = 1 eV on V)", "starting_structure": "a calculated one from the Materials Project"}, "values": {"infrared_active_lines": 55, "strongest_line_cm-1": 391, "its_intensity_km_per_mol": 5005, "total_intensity_km_per_mol": 19117, "highest_polar_longitudinal_frequency_cm-1": 712, "lines": [{"frequency_cm-1": 159, "symmetry": "B3u (∥ a)", "relative_intensity": 0, "raman_active": false, "kinetic_energy": "Zn 77%"}, {"frequency_cm-1": 163, "symmetry": "B2u (∥ b)", "relative_intensity": 1, "raman_active": false, "kinetic_energy": "Zn 74%"}, {"frequency_cm-1": 176, "symmetry": "B1u (∥ c)", "relative_intensity": 0, "raman_active": false, "kinetic_energy": "Zn 59%, Mg 23%"}, {"frequency_cm-1": 194, "symmetry": "B3u (∥ a)", "relative_intensity": 0, "raman_active": false, "kinetic_energy": "V 43%, Mg 32%, O 25%"}, {"frequency_cm-1": 212, "symmetry": "B3g", "relative_intensity": null, "raman_active": true, "kinetic_energy": "Mg 70%, O 30%"}, {"frequency_cm-1": 212, "symmetry": "B2g", "relative_intensity": null, "raman_active": true, "kinetic_energy": "Mg 71%, O 29%"}, {"frequency_cm-1": 214, "symmetry": "B1g", "relative_intensity": null, "raman_active": true, "kinetic_energy": "Mg 72%, O 28%"}, {"frequency_cm-1": 215, "symmetry": "B3g", "relative_intensity": null, "raman_active": true, "kinetic_energy": "Mg 72%, O 28%"}, {"frequency_cm-1": 223, "symmetry": "B2u (∥ b)", "relative_intensity": 0, "raman_active": false, "kinetic_energy": "Mg 45%, O 24%, V 21%"}, {"frequency_cm-1": 230, "symmetry": "B1u (∥ c)", "relative_intensity": 1, "raman_active": false, "kinetic_energy": "Mg 38%, V 29%, Zn 19%"}, {"frequency_cm-1": 253, "symmetry": "B3u (∥ a)", "relative_intensity": 0, "raman_active": false, "kinetic_energy": "Mg 68%, O 23%"}, {"frequency_cm-1": 261, "symmetry": "B3g", "relative_intensity": null, "raman_active": true, "kinetic_energy": "Mg 91%"}, {"frequency_cm-1": 262, "symmetry": "Ag", "relative_intensity": null, "raman_active": true, "kinetic_energy": "Mg 96%"}, {"frequency_cm-1": 264, "symmetry": "B2u (∥ b)", "relative_intensity": 0, "raman_active": false, "kinetic_energy": "Mg 58%, V 30%"}, {"frequency_cm-1": 269, "symmetry": "B1u (∥ c)", "relative_intensity": 0, "raman_active": false, "kinetic_energy": "Mg 67%, V 16%, O 16%"}, {"frequency_cm-1": 273, "symmetry": "B3u (∥ a)", "relative_intensity": 0, "raman_active": false, "kinetic_energy": "Mg 61%, V 20%, O 18%"}, {"frequency_cm-1": 287, "symmetry": "B2u (∥ b)", "relative_intensity": 0, "raman_active": false, "kinetic_energy": "Mg 84%, O 16%"}, {"frequency_cm-1": 287, "symmetry": "B1u (∥ c)", "relative_intensity": 0, "raman_active": false, "kinetic_energy": "Mg 84%, O 15%"}, {"frequency_cm-1": 287, "symmetry": "B3u (∥ a)", "relative_intensity": 0, "raman_active": false, "kinetic_energy": "Mg 84%, O 16%"}, {"frequency_cm-1": 295, "symmetry": "B1u (∥ c)", "relative_intensity": 0, "raman_active": false, "kinetic_energy": "Mg 63%, O 17%"}, {"frequency_cm-1": 314, "symmetry": "B2g", "relative_intensity": null, "raman_active": true, "kinetic_energy": "Mg 88%"}, {"frequency_cm-1": 314, "symmetry": "B2u (∥ b)", "relative_intensity": 1, "raman_active": false, "kinetic_energy": "Mg 65%, O 31%"}, {"frequency_cm-1": 314, "symmetry": "B1g", "relative_intensity": null, "raman_active": true, "kinetic_energy": "Mg 88%"}, {"frequency_cm-1": 322, "symmetry": "Ag", "relative_intensity": null, "raman_active": true, "kinetic_energy": "Mg 71%, O 29%"}, {"frequency_cm-1": 322, "symmetry": "Au", "relative_intensity": null, "raman_active": false, "kinetic_energy": "Mg 92%"}, {"frequency_cm-1": 326, "symmetry": "Ag", "relative_intensity": null, "raman_active": true, "kinetic_energy": "Mg 70%, O 30%"}, {"frequency_cm-1": 328, "symmetry": "B1u (∥ c)", "relative_intensity": 0, "raman_active": false, "kinetic_energy": "Mg 78%, O 21%"}, {"frequency_cm-1": 329, "symmetry": "B2u (∥ b)", "relative_intensity": 2, "raman_active": false, "kinetic_energy": "Mg 74%, O 22%"}, {"frequency_cm-1": 340, "symmetry": "Ag", "relative_intensity": null, "raman_active": true, "kinetic_energy": "Mg 100%"}, {"frequency_cm-1": 341, "symmetry": "Ag", "relative_intensity": null, "raman_active": true, "kinetic_energy": "Mg 99%"}, {"frequency_cm-1": 341, "symmetry": "B2u (∥ b)", "relative_intensity": 0, "raman_active": false, "kinetic_energy": "Mg 71%, V 17%"}, {"frequency_cm-1": 345, "symmetry": "B3u (∥ a)", "relative_intensity": 2, "raman_active": false, "kinetic_energy": "Mg 80%"}, {"frequency_cm-1": 351, "symmetry": "B1u (∥ c)", "relative_intensity": 0, "raman_active": false, "kinetic_energy": "Mg 84%"}, {"frequency_cm-1": 360, "symmetry": "B3u (∥ a)", "relative_intensity": 0, "raman_active": false, "kinetic_energy": "Mg 94%"}, {"frequency_cm-1": 363, "symmetry": "B3g", "relative_intensity": null, "raman_active": true, "kinetic_energy": "O 88%", "motion": "stretches Mg–O"}, {"frequency_cm-1": 365, "symmetry": "B1u (∥ c)", "relative_intensity": 0, "raman_active": false, "kinetic_energy": "O 84%, Mg 15%", "motion": "stretches Mg–O"}, {"frequency_cm-1": 370, "symmetry": "B2u (∥ b)", "relative_intensity": 0, "raman_active": false, "kinetic_energy": "O 75%, Mg 25%", "motion": "stretches Mg–O"}, {"frequency_cm-1": 372, "symmetry": "B3g", "relative_intensity": null, "raman_active": true, "kinetic_energy": "Mg 96%"}, {"frequency_cm-1": 373, "symmetry": "B1g", "relative_intensity": null, "raman_active": true, "kinetic_energy": "Mg 99%"}, {"frequency_cm-1": 373, "symmetry": "B2g", "relative_intensity": null, "raman_active": true, "kinetic_energy": "Mg 99%"}, {"frequency_cm-1": 373, "symmetry": "B3g", "relative_intensity": null, "raman_active": true, "kinetic_energy": "Mg 97%"}, {"frequency_cm-1": 385, "symmetry": "B3u (∥ a)", "relative_intensity": 98, "raman_active": false, "kinetic_energy": "O 56%, Mg 43%", "motion": "stretches Mg–O"}, {"frequency_cm-1": 391, "symmetry": "Ag", "relative_intensity": null, "raman_active": true, "kinetic_energy": "O 93%"}, {"frequency_cm-1": 391, "symmetry": "B1u (∥ c)", "relative_intensity": 100, "raman_active": false, "kinetic_energy": "O 56%, Mg 44%", "motion": "stretches Mg–O"}, {"frequency_cm-1": 392, "symmetry": "B2u (∥ b)", "relative_intensity": 91, "raman_active": false, "kinetic_energy": "O 55%, Mg 45%", "motion": "stretches Mg–O"}, {"frequency_cm-1": 394, "symmetry": "B1u (∥ c)", "relative_intensity": 11, "raman_active": false, "kinetic_energy": "Mg 69%, O 28%"}, {"frequency_cm-1": 400, "symmetry": "B3g", "relative_intensity": null, "raman_active": true, "kinetic_energy": "Mg 52%, O 48%", "motion": "stretches Mg–O"}, {"frequency_cm-1": 404, "symmetry": "B2u (∥ b)", "relative_intensity": 15, "raman_active": false, "kinetic_energy": "Mg 66%, O 31%"}, {"frequency_cm-1": 405, "symmetry": "B3u (∥ a)", "relative_intensity": 13, "raman_active": false, "kinetic_energy": "O 66%, Mg 33%", "motion": "stretches Mg–O"}, {"frequency_cm-1": 409, "symmetry": "B2g", "relative_intensity": null, "raman_active": true, "kinetic_energy": "O 70%, Mg 30%", "motion": "stretches Mg–O"}, {"frequency_cm-1": 410, "symmetry": "B1g", "relative_intensity": null, "raman_active": true, "kinetic_energy": "O 71%, Mg 29%", "motion": "stretches Mg–O"}, {"frequency_cm-1": 411, "symmetry": "B3g", "relative_intensity": null, "raman_active": true, "kinetic_energy": "O 71%, Mg 29%", "motion": "stretches Mg–O"}, {"frequency_cm-1": 412, "symmetry": "B1u (∥ c)", "relative_intensity": 0, "raman_active": false, "kinetic_energy": "Mg 95%"}, {"frequency_cm-1": 413, "symmetry": "B3u (∥ a)", "relative_intensity": 0, "raman_active": false, "kinetic_energy": "Mg 90%"}, {"frequency_cm-1": 413, "symmetry": "B2u (∥ b)", "relative_intensity": 0, "raman_active": false, "kinetic_energy": "Mg 96%"}, {"frequency_cm-1": 416, "symmetry": "B3g", "relative_intensity": null, "raman_active": true, "kinetic_energy": "O 54%, Mg 46%", "motion": "stretches Mg–O"}, {"frequency_cm-1": 417, "symmetry": "Ag", "relative_intensity": null, "raman_active": true, "kinetic_energy": "Mg 73%, O 27%"}, {"frequency_cm-1": 421, "symmetry": "B3u (∥ a)", "relative_intensity": 1, "raman_active": false, "kinetic_energy": "O 76%, Mg 23%", "motion": "stretches Mg–O"}, {"frequency_cm-1": 423, "symmetry": "B1u (∥ c)", "relative_intensity": 4, "raman_active": false, "kinetic_energy": "O 73%, Mg 25%", "motion": "stretches Mg–O"}, {"frequency_cm-1": 427, "symmetry": "B2u (∥ b)", "relative_intensity": 2, "raman_active": false, "kinetic_energy": "O 73%, Mg 26%", "motion": "stretches Mg–O"}, {"frequency_cm-1": 428, "symmetry": "B2u (∥ b)", "relative_intensity": 1, "raman_active": false, "kinetic_energy": "O 89%", "motion": "stretches Mg–O"}, {"frequency_cm-1": 433, "symmetry": "B1u (∥ c)", "relative_intensity": 0, "raman_active": false, "kinetic_energy": "O 95%", "motion": "stretches Mg–O"}, {"frequency_cm-1": 437, "symmetry": "B3u (∥ a)", "relative_intensity": 0, "raman_active": false, "kinetic_energy": "O 84%, Mg 16%", "motion": "stretches Mg–O"}, {"frequency_cm-1": 440, "symmetry": "B3u (∥ a)", "relative_intensity": 0, "raman_active": false, "kinetic_energy": "O 89%", "motion": "stretches Mg–O"}, {"frequency_cm-1": 441, "symmetry": "B1u (∥ c)", "relative_intensity": 0, "raman_active": false, "kinetic_energy": "O 89%", "motion": "stretches Mg–O"}, {"frequency_cm-1": 444, "symmetry": "B2g", "relative_intensity": null, "raman_active": true, "kinetic_energy": "O 88%", "motion": "stretches Mg–O"}, {"frequency_cm-1": 444, "symmetry": "B1g", "relative_intensity": null, "raman_active": true, "kinetic_energy": "O 88%", "motion": "stretches Mg–O"}, {"frequency_cm-1": 445, "symmetry": "B2u (∥ b)", "relative_intensity": 0, "raman_active": false, "kinetic_energy": "O 92%", "motion": "stretches Mg–O"}, {"frequency_cm-1": 454, "symmetry": "Au", "relative_intensity": null, "raman_active": false, "kinetic_energy": "O 92%", "motion": "stretches Mg–O"}, {"frequency_cm-1": 454, "symmetry": "Ag", "relative_intensity": null, "raman_active": true, "kinetic_energy": "O 92%"}, {"frequency_cm-1": 457, "symmetry": "B1u (∥ c)", "relative_intensity": 4, "raman_active": false, "kinetic_energy": "O 87%", "motion": "stretches Mg–O"}, {"frequency_cm-1": 464, "symmetry": "B2u (∥ b)", "relative_intensity": 4, "raman_active": false, "kinetic_energy": "O 85%", "motion": "stretches Mg–O"}, {"frequency_cm-1": 474, "symmetry": "Ag", "relative_intensity": null, "raman_active": true, "kinetic_energy": "O 97%"}, {"frequency_cm-1": 477, "symmetry": "B3u (∥ a)", "relative_intensity": 0, "raman_active": false, "kinetic_energy": "O 96%", "motion": "stretches Mg–O"}, {"frequency_cm-1": 488, "symmetry": "B3g", "relative_intensity": null, "raman_active": true, "kinetic_energy": "O 97%", "motion": "stretches Mg–O"}, {"frequency_cm-1": 492, "symmetry": "B3u (∥ a)", "relative_intensity": 0, "raman_active": false, "kinetic_energy": "O 99%", "motion": "stretches Mg–O"}, {"frequency_cm-1": 492, "symmetry": "B1g", "relative_intensity": null, "raman_active": true, "kinetic_energy": "O 99%", "motion": "stretches Mg–O"}, {"frequency_cm-1": 492, "symmetry": "B2g", "relative_intensity": null, "raman_active": true, "kinetic_energy": "O 99%", "motion": "stretches Mg–O"}, {"frequency_cm-1": 494, "symmetry": "B3g", "relative_intensity": null, "raman_active": true, "kinetic_energy": "O 99%", "motion": "stretches Mg–O"}, {"frequency_cm-1": 495, "symmetry": "B1u (∥ c)", "relative_intensity": 4, "raman_active": false, "kinetic_energy": "O 93%"}, {"frequency_cm-1": 502, "symmetry": "B2u (∥ b)", "relative_intensity": 5, "raman_active": false, "kinetic_energy": "O 87%", "motion": "stretches Mg–O"}, {"frequency_cm-1": 534, "symmetry": "B2u (∥ b)", "relative_intensity": 2, "raman_active": false, "kinetic_energy": "O 95%"}, {"frequency_cm-1": 537, "symmetry": "B3u (∥ a)", "relative_intensity": 3, "raman_active": false, "kinetic_energy": "O 90%"}, {"frequency_cm-1": 539, "symmetry": "B1u (∥ c)", "relative_intensity": 0, "raman_active": false, "kinetic_energy": "O 97%"}, {"frequency_cm-1": 547, "symmetry": "B3u (∥ a)", "relative_intensity": 6, "raman_active": false, "kinetic_energy": "O 90%"}, {"frequency_cm-1": 565, "symmetry": "B1u (∥ c)", "relative_intensity": 0, "raman_active": false, "kinetic_energy": "O 85%"}, {"frequency_cm-1": 575, "symmetry": "B2u (∥ b)", "relative_intensity": 0, "raman_active": false, "kinetic_energy": "O 80%, Mg 18%"}, {"frequency_cm-1": 580, "symmetry": "B3g", "relative_intensity": null, "raman_active": true, "kinetic_energy": "O 70%, Mg 30%"}, {"frequency_cm-1": 603, "symmetry": "B2u (∥ b)", "relative_intensity": 0, "raman_active": false, "kinetic_energy": "O 75%, Mg 23%"}, {"frequency_cm-1": 607, "symmetry": "Ag", "relative_intensity": null, "raman_active": true, "kinetic_energy": "O 77%, Mg 23%"}, {"frequency_cm-1": 609, "symmetry": "B1u (∥ c)", "relative_intensity": 0, "raman_active": false, "kinetic_energy": "O 70%, Mg 29%"}, {"frequency_cm-1": 634, "symmetry": "Ag", "relative_intensity": null, "raman_active": true, "kinetic_energy": "O 74%, Mg 26%"}, {"frequency_cm-1": 635, "symmetry": "Ag", "relative_intensity": null, "raman_active": true, "kinetic_energy": "O 75%, Mg 25%"}]}, "ground_state": {"method": "r²SCAN+U", "program": "dft", "energy_above_hull_meV_per_atom": 26, "magnetic_order": "antiferromagnetic"}, "notes_on_the_results": {"notes": ["The second strongest line, at 385 cm⁻¹, is 98% as strong as the strongest, so a small error could make them change places.", "The Born charges, as means over directions and each element's atoms, are 2.01 for Mg, 2.31 for Zn, 1.71 for V and −2.01 for O. A line's dipole needn't follow from the mean Born charges, since their principal values run from −2.68 to −1.55 for O."]}, "run_times": {"this_property": ["r²SCAN+U finite-difference Γ-point phonons with their ground state (64 atoms, 36 k-points, spin-polarised): 64 min on 16 vCPUs (Intel Xeon).", "r²SCAN+U single point with Berry-phase polarisation, 49 runs (64 atoms, 4×4×4 k-mesh, spin-polarised): 58 s to 5.0 min each on 16 vCPUs, summing to 2.1 h.", "HSE06 single point (64 atoms, 16 k-points, spin-polarised): 5.3 min on 16 vCPUs (Intel Xeon).", "HSE06 DFPT permittivity and Born charges with their ground state (64 atoms, 16 k-points, further k-points of its own for the field's response, spin-polarised): 57 min on 32 vCPUs (Intel Xeon).", "Together these used 82 vCPU-hours."]}}